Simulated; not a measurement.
{"formula": "Ag3SF6", "space_group": "Cmc2_1", "property": "orbital make-up of the electronic states", "method": {"name": "r²SCAN+rVV10, with Löwdin's projections of the states", "program": "our DFT code", "known_error": "In our tests on 61 crystals, our DFT code and VASP agreed within 0.05 eV on a centre and 1 point on a share nine times in ten, but another choice of orbitals often changes a share by 10 to 60% of itself, and typically moves a centre by 0.1 eV, or by 0.3 for an early metal's d and 0.7 for a metal's p."}, "notes": ["Our DFT code projects the states on free atoms' orbitals, made orthogonal by Löwdin's method, and our own script averages over energy, so counts and shares are approximate.", "A shell's centre is the mean energy of the middle 80% of its filled states, over all its element's atoms, and its marks are the means around their 10% and 90% points. Its count includes its share of the bonds, so a formally empty shell has one too.", "Energies are from the Fermi level, and states are counted down to −12 eV. A shell may have gaps between its marks, so its centre is a mean and needn't be a level. Weight in a distant band can pull a mark far out, and the centre too.", "Densities of states are of both spins, and are converged to about 5%, except beside narrow peaks and in dips. Those at the Fermi level are averaged over about 0.1 eV, so beside a steep edge they take in its tail.", "The remaining notes are on the crystal's structure and ground state.", "r²SCAN+rVV10 puts Cu's and Ag's filled d levels too high, so such a compound's gap is typically 1 to 2 eV too narrow, and can close."], "caution": "Some of these results are doubtful; see the notes after them.", "values": {"filled_shells": {"Ag 4d": {"electrons_per_atom": 9.9, "centre_eV": -3.69, "lower_mark_eV": -5.5, "upper_mark_eV": -2.3}, "S 3p": {"electrons_per_atom": 1.8, "centre_eV": -9.23, "lower_mark_eV": -11.0, "upper_mark_eV": -3.9}, "F 2p": {"electrons_per_atom": 5.4, "centre_eV": -6.06, "lower_mark_eV": -9.7, "upper_mark_eV": -3.1}}, "states_at_the_fermi_level_per_eV_per_atom": 0.03, "mean_states_per_eV_per_atom_in_ranges_from_the_fermi_level": {"−1.5 to 0 eV": 0.041, "−0.3 to 0 eV": 0.024, "0 to 0.3 eV": 0.021, "0 to 1.5 eV": 0.066}, "shares_at_the_fermi_level_percent": {"Ag 4d": 21, "F 2p": 16, "S 3p": 1, "the rest": 63}, "states_at_the_fermi_level_per_eV_per_atom_of_its_element": {"Ag 4d": 0.02, "S 3p": 0.002, "F 2p": 0.008}}, "structure": {"cell": {"a": 8.287, "b": 16.751, "c": 4.164}, "sites": [["Ag", "4a", 0, 0.0611, 0], ["Ag", "8b", 0.2245, 0.0601, 0.4992], ["S", "4a", 0, 0.3066, 0.6882], ["F", "4a", 0, 0.2176, 0.5127], ["F", "4a", 0, 0.4003, 0.9349], ["F", "8b", 0.1384, 0.2782, 0.9155], ["F", "8b", 0.2466, 0.3752, 0.488]], "relaxed_in": "r²SCAN+rVV10", "starting_structure": "a calculated one from the Alexandria database"}, "ground_state": {"method": "r²SCAN+rVV10", "program": "our DFT code", "energy_above_hull_meV_per_atom": 135, "magnetic_order": "none"}, "notes_on_the_results": {"notes": ["What a shell has below the lowest energy that is counted, as in the 2s bands of N, O and F, is left out, so its count can be short. That limit may run through a band here, so the marks and centres of S 3p may depend on it.", "Within 1.5 eV of the Fermi level the density of states, per eV and atom and averaged over about 0.1 eV, is highest (0.15) at the lower end of that range. Within 1.5 eV of the Fermi level it is lowest (0.021) at +0.15 eV.", "The rest of the states lies in shells that aren't named, such as most elements' outer s, or in no orbital, as between the atoms. At the Fermi level it is so large that the named shells are a poor description. Most metals' empty p shells aren't projected on, so their neighbours' counts and shares take in part of that weight."]}, "run_times": {"this_property": ["Our DFT code, r²SCAN+rVV10 single point with density of states (20 atoms, 225 k-points, 1,296-point k-mesh for the density of states): 91 s on 16 vCPUs (AMD EPYC)."]}}